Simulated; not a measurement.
{"formula": "V3Si2O8", "space_group": "Pc", "property": "band gap and magnetic moments under pressure", "method": {"name": "r²SCAN+U (U = 1 eV on V), from cells of slightly less and more volume with the shape and atoms relaxed, at 0 K", "program": "dft", "known_error": "In our tests of r²SCAN on nine mostly stiff crystals without moments, the gap's dE/d ln V was on average 1.0 eV from the measured one and its dE/dP 7 meV per GPa, though a soft crystal's error per GPa can be many times that, and those tests say nothing of a magnet's slopes."}, "notes": ["The remaining notes are on the crystal's structure and ground state.", "In our tests on oxides, the gap in r²SCAN with a U missed measured ones by 0.5 eV on average, and was about as often too wide as too narrow.", "r²SCAN+U can choose the wrong magnetic order, or give one to a crystal that really has none.", "With a U, an order of the d orbitals can distort a crystal far more than it really does."], "values": {"gap_slope_with_pressure_meV_per_GPa": -5.9, "gap_slope_with_log_volume_eV": 1.08, "least_direct_gap_slope_with_log_volume_eV": 1.2, "log_moment_slope_with_log_volume": 0.27, "hydrostatic_bulk_modulus_GPa": 185}, "structure": {"cell": {"a": 6.258, "b": 8.033, "c": 5.877, "beta": 117.11}, "sites": [["V", "2a", 0, 0.0003, 0], ["V", "2a", 0.2698, 0.2537, 0.3781], ["V", "2a", 0.5235, 0.4975, 0.2573], ["Si", "2a", 0.012, 0.3614, 0.7508], ["Si", "2a", 0.5136, 0.135, 0.0011], ["O", "2a", 0.0246, 0.2456, 0.5284], ["O", "2a", 0.0277, 0.2455, 0.9855], ["O", "2a", 0.2493, 0.4912, 0.867], ["O", "2a", 0.275, 0.0038, 0.8875], ["O", "2a", 0.5043, 0.2501, 0.7708], ["O", "2a", 0.5088, 0.2478, 0.228], ["O", "2a", 0.7586, 0.022, 0.1228], ["O", "2a", 0.7694, 0.4737, 0.6337]], "relaxed_in": "r²SCAN+U (U = 1 eV on V)", "starting_structure": "a calculated one from the Alexandria database"}, "ground_state": {"method": "r²SCAN+U", "program": "dft", "energy_above_hull_meV_per_atom": 26, "band_gap_eV": 0.6, "magnetic_order": "antiferromagnetic"}, "notes_on_the_results": {"notes": ["With 2% less and more volume (steps of 0.02 in ln V), and the shape and atoms relaxed, in the same magnetic order, the pressure changes by +3.84 and −3.57 GPa, which is a bulk modulus of 185 GPa. Each 1% of volume changes a by 0.28%, b by 0.32% and c by 0.40%, and the angles too.", "The r²SCAN+U gap changes by −22 meV when squeezed and by +21 meV when stretched, so dE/d ln V is 1.08 eV and dE/dP is −5.9 meV per GPa.", "The least direct gap changes by −24 meV when squeezed and by +24 meV when stretched, so its dE/d ln V is 1.20 eV and its dE/dP is −6.5 meV per GPa.", "The integral of the spin density's size, which is 0.54 μB per atom, changes by −0.55% when squeezed and by +0.53% when stretched, so d ln m/d ln V is 0.27.", "The remaining notes are on the crystal's structure and ground state.", "The crystal's relaxation began in space group Cmce with 26 atoms in the primitive cell, and didn't keep that symmetry."]}, "run_times": {"this_property": ["r²SCAN+U relaxation in a fixed cell, 9 runs (26 atoms, 168 k-points, spin-polarised): from 86 s (1 step) to 7.6 min (8 steps) on 16 vCPUs (AMD EPYC), summing to 43 min.", "r²SCAN+U single point with band energies, 3 runs (26 atoms, 168 k-points, spin-polarised): from 74 s to 1.7 min (both of those: bands at 67 k-points) on 16 vCPUs (AMD EPYC), summing to 4.4 min.", "Together these used 13 vCPU-hours."]}}